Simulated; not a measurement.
{"formula": "Rb3PaPu2S6", "space_group": "C2/m", "property": "band gap", "method": {"name": "HSE06, without phonons or spin–orbit coupling", "program": "The DFT code, with its own PAW data", "known_error": "We have no test on such magnets, and in our tests on four magnetic dioxides of actinides HSE06 missed the measured gap by 0.3 eV on average."}, "notes": ["HSE06 with spin–orbit coupling isn't set up here for magnets.", "Spin–orbit coupling, which is left out, splits a partly filled f shell, and may change this gap markedly.", "The remaining notes are on the crystal's structure and ground state.", "Few compounds of Pa have been made, so a missing competing phase is likelier than usual.", "A partly filled 5f shell has several states in r²SCAN, and a calculation can end in one that is up to 0.1 eV per atom above the lowest, with another gap and another ranking of the magnetic orders.", "The ground state's moments on protactinium and plutonium are the spins alone, without the orbital moments that spin–orbit coupling brings. The real moments on protactinium and plutonium, and their order, may be quite different, or they may vanish.", "r²SCAN puts the filled 5f levels of protactinium and plutonium too high and the empty ones too low, which can close a gap, and then makes its magnetic order unreliable.", "r²SCAN+rVV10 can give a metal moments that are too large, or that the real one lacks, and can choose the wrong order."], "caution": "The crystal's structure or ground state is in some doubt; see the notes after the results.", "structure": {"cell": {"a": 7.175, "b": 12.498, "c": 7.967, "beta": 107.62}, "sites": [["Rb", "2a", 0, 0, 0], ["Rb", "4g", 0, 0.3308, 0], ["Pa", "2d", 0, 0.5, 0.5], ["Pu", "4h", 0, 0.1665, 0.5], ["S", "4i", 0.2403, 0, 0.6966], ["S", "8j", 0.227, 0.3381, 0.6967]], "relaxed_in": "r²SCAN+rVV10", "starting_structure": "a calculated one from the Alexandria database"}, "values": {"band_gap_eV": 0.42, "gap_type": null, "least_direct_gap_eV": null, "band_gap_with_spin_orbit_eV": null}, "ground_state": {"method": "r²SCAN+rVV10", "program": "dft", "energy_above_hull_meV_per_atom": 0, "band_gap_eV": 0.0, "band_gap_with_spin_orbit_eV": 0.0, "magnetic_order": "ferromagnetic", "kind_of_order_is_decided_in_this_method": false}, "notes_on_the_results": {"notes": ["By itself the majority spin has a gap of 0.42 eV, and the minority spin one of 3.94.", "The band edges were sought over the whole zone, but the least direct gap wasn't.", "HSE06's state is the lowest that the DFT code found in a search among other orbitals, spin states and valences, in the ground state's cell and magnetic order.", "It lies 4.9 meV per atom below the state that HSE06 reaches without a search, which has no gap.", "Atoms of Pu whose moments are alike in size in r²SCAN+rVV10, at about 4.99 μB, have from 4.93 to 5.40 μB in it.", "Its electrons have less symmetry than the structure, which wasn't relaxed in that state.", "A distortion would probably widen the gap.", "The search can miss a lower state, and doesn't try orders of the charges or orbitals that need a larger cell.", "The gap is from a k-mesh of 48 points, and changes by under 1% on one of 144.", "The remaining notes are on the crystal's structure and ground state.", "The magnetic order is undecided, since the lowest states are too close to rank with confidence."]}, "run_times": {"this_property": ["HSE06 single point (12 atoms, 48 k-points, spin-polarised): 2.5 min on 16 vCPUs (Intel Xeon).", "HSE06 search for a lower state of the electrons (12 atoms, 48 k-points, spin-polarised): 17 min on 16 vCPUs (Intel Xeon).", "HSE06 single point with a search for the band edges (12 atoms, 48 k-points, spin-polarised): 81 s on 16 vCPUs (Intel Xeon).", "HSE06 single point with a search for the band edges, on a denser k-mesh (12 atoms, 144 k-points, spin-polarised): 4.4 min on 16 vCPUs (Intel Xeon).", "Together these used 6.8 vCPU-hours."]}}